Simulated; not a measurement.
{"formula": "Ti6AuBi2", "space_group": "P-62m", "property": "magnetic ground state among collinear orders", "method": {"name": "r²SCAN", "program": "dft", "known_error": "On metals with no moment on V to Ni or in an f shell in our tests, it told rightly whether a magnet has a net moment or is an antiferromagnet in 4 of 7, gave moments to 7 of 18 that have no magnetic order, and made weak magnets' moments several times too large. Its competing phases and elements may have used any of our builds. Put on one zero, their energies agreed within 0.13 meV per atom in nine of ten, but about one magnetic run in fifty ended in another state."}, "notes": ["The moments are spins alone, and a site's is that within a sphere whose radius is about 0.4 of its atom's shortest bond.", "A label such as Ti1 counts that element's sites, in the structure's order.", "The values with spin–orbit coupling rest on a further run, with no atom moved and the spins started along c. All the others leave it out."], "caution": "Some of these results are doubtful; see the notes after them.", "values": {"magnetic_order": "antiferromagnetic", "kind_of_order_is_decided_in_this_method": false, "net_moment_μB_per_formula_unit": 0.0, "site_moments_μB": {"Ti1": [0.56, -0.56, 0.17, -0.17]}, "with_spin_orbit": {"sizes_of_spin_moments_μB": {"Ti": {"from": 0.0, "to": 0.6}}}, "without_it_on_the_same_k_points": {"sizes_of_spin_moments_μB": {"Ti": {"from": 0.0, "to": 0.57}}}, "list_of_orders": [{"order": "the ground state's order (spins opposed in all of the Ti1–Ti1 pairs at 3.64 Å and 2/3 at 3.94 Å)", "energy_meV_per_magnetic_atom": -2.0}, {"order": "spins opposed in none of the Ti1–Ti1 pairs at 3.64 Å and 2/3 at 3.94 Å (0.3 μB on Ti)", "energy_meV_per_magnetic_atom": -1.2}, {"order": "parallel spins (0.2 μB on Ti)", "energy_meV_per_magnetic_atom": 0}, {"order": "no moments", "energy_meV_per_magnetic_atom": 0.3}]}, "structure": {"cell": {"a": 7.415, "c": 3.645}, "sites": [["Ti", "3f", 0.3945, 0, 0], ["Ti", "3g", 0.7518, 0, 0.5], ["Au", "1a", 0, 0, 0], ["Bi", "2d", "1/3", "2/3", 0.5]], "relaxed_in": "r²SCAN", "starting_structure": "a calculated one from the Open Quantum Materials Database"}, "ground_state": {"method": "r²SCAN", "program": "dft", "energy_above_hull_meV_per_atom": 98}, "notes_on_the_results": {"notes": ["By their coarse meshes of k-points, the list's energies can be several meV off.", "The magnetic order is undecided, since the lowest states are too close to rank with confidence. One of them has a net moment of 0.7 μB per formula unit, and the values are for another. Spins are opposed in all of the Ti1–Ti1 pairs at 3.64 Å and in all at 3.95 Å. DFT often gives a metal weak moments that the real one lacks, so this one's may not be real.", "This is the lowest state found from seven collinear starts. The list's distances and energies, per magnetic atom, are from rougher runs with fewer k-points, on the structure relaxed from parallel spins. With the two compared states relaxed and with the full k-points, this state lies 2.5 meV per magnetic atom below parallel spins. The atoms that count as magnetic here are 1/3 of the Ti.", "In its magnetic order, a distortion strains the crystal by up to 0.3%, which is averaged out in the structure that is given."]}}